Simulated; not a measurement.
{"formula": "Ac2O3", "space_group": "P-3m1", "property": "Seebeck coefficient against doping and temperature", "of": {"carriers": "electrons"}, "method": {"name": "Boltzmann equation at a constant relaxation time, on HSE06's bands with spin–orbit coupling, as our own script fitted them to its levels and r²SCAN's", "program": "The DFT code and BoltzTraP2 26.3.1", "known_error": "In our only tests with gaps over 1 eV in r²SCAN, on three oxides and TiCoSb, whose gaps reach 2.2 eV, it fell short of all 14 measured coefficients, typically by a third."}, "notes": ["BoltzTraP2 interpolated the bands from 230 k-points that symmetry leaves distinct, and misses further points near the edges by about 1 meV.", "Each mass is that of one parabolic band with as many electrons and the same conductivity or Seebeck coefficient.", "The values without an axis are for grains of all orientations side by side.", "While one sign of carrier conducts, the coefficient depends on how the relaxation time changes with energy, and not on its length. The second set of values has scattering in proportion to the density of states, which in doped crystals missed measurements by more, nearly always falling short, and sometimes had the wrong sign.", "Doping only moves the Fermi level in the static crystal's bands, which is crude at 10²¹ per cm³. Phonon drag and polarons are left out, and whether the crystal can be so doped or so heated isn't calculated.", "The remaining notes are on the crystal's structure and ground state.", "The gap in r²SCAN is typically 20 to 30% too narrow, by our tests.", "With spin–orbit coupling a gap in r²SCAN is usually too narrow, so it needn't be nearer the real one than the gap without."], "values": {"net_doping_per_cm3": [1e+18, 1e+19, 1e+20, 1e+21], "seebeck_coefficient_microvolt_per_K": {"300 K": [-346, -162, -52, -68], "600 K": [-450, -260, -136, -112], "900 K": [-565, -373, -224, -145]}, "seebeck_coefficient_with_scattering_by_density_of_states_microvolt_per_K": {"300 K": [-297, -124, -12, 41], "600 K": [-387, -197, -38, 67], "900 K": [-456, -261, -86, 38]}, "seebeck_coefficient_by_axis_microvolt_per_K": {"a": {"300 K": [-346, -163, -50, -56], "600 K": [-447, -256, -124, -95], "900 K": [-550, -357, -203, -127]}, "c": {"300 K": [-346, -162, -56, -84], "600 K": [-457, -268, -160, -133], "900 K": [-594, -403, -258, -166]}}, "conductivity_over_relaxation_time_1e18_per_ohm_m_s": {"300 K": [0.088, 0.87, 7.9, 37], "600 K": [0.082, 0.81, 6.6, 34], "900 K": [0.063, 0.61, 5.2, 32]}, "conductivity_over_relaxation_time_by_axis_1e18_per_ohm_m_s": {"a": {"300 K": [0.09, 0.9, 8.1, 31], "600 K": [0.084, 0.82, 6.6, 28], "900 K": [0.062, 0.6, 4.9, 26]}, "c": {"300 K": [0.083, 0.82, 7.5, 48], "600 K": [0.078, 0.77, 6.7, 47], "900 K": [0.065, 0.64, 5.8, 45]}}, "fermi_level_above_the_conduction_band_bottom_eV": {"300 K": [-0.04, 0.04, 0.23, 0.41], "600 K": [-0.13, 0.0, 0.18, 0.38], "900 K": [-0.28, -0.1, 0.11, 0.35]}, "conductivity_mass_in_electron_masses": {"300 K": [0.32, 0.32, 0.36, 0.77], "600 K": [0.34, 0.35, 0.43, 0.82], "900 K": [0.45, 0.46, 0.54, 0.87]}, "seebeck_mass_in_electron_masses": {"300 K": [0.32, 0.32, 0.38, 2.3], "600 K": [0.36, 0.37, 0.57, 2.1], "900 K": [0.58, 0.61, 0.84, 1.9]}, "highest_power_factor_over_relaxation_time_1e10_W_per_m_K2_s": {"300 K": 17, "600 K": 43, "900 K": 68}, "doping_at_that_power_factor_per_cm3": {"300 K": 1e+21, "600 K": 1e+21, "900 K": 1e+21}, "seebeck_coefficient_at_that_power_factor_microvolt_per_K": {"300 K": -68, "600 K": -112, "900 K": -145}, "with_a_coefficient_of_at_least_100_microvolt_per_K": {"highest_power_factor_over_relaxation_time_1e10_W_per_m_K2_s": {"300 K": 2.4}, "doping_at_that_power_factor_per_cm3": {"300 K": 2e+19}, "seebeck_coefficient_at_that_power_factor_microvolt_per_K": {"300 K": -131}}, "gap_of_these_bands_eV": 4.8}, "structure": {"cell": {"a": 4.095, "c": 6.315}, "sites": [["Ac", "2d", "1/3", "2/3", 0.2453], ["O", "1a", 0, 0, 0], ["O", "2d", "1/3", "2/3", 0.6445]], "relaxed_in": "r²SCAN", "starting_structure": "a measured one from the Crystallography Open Database"}, "ground_state": {"method": "r²SCAN", "program": "dft", "energy_above_hull_meV_per_atom": 0, "magnetic_order": "none"}, "notes_on_the_results": {"notes": ["The bands are r²SCAN's, corrected by a fit to HSE06's own levels at 57 k-points. Near the edges the fit misses a point that is left out of it by about 2 meV, on average.", "The bands have a gap of 4.80 eV, against a gap of 3.97 eV in r²SCAN with spin–orbit coupling. HSE06 places f bands only roughly, so these results would be unreliable if the narrow f bands of Ac lay near a band edge, which this calculation doesn't tell.", "Within 0.3 eV of their bottom, the conduction bands have minima at Γ (one valley).", "The highest power factor is sought among the dopings of 10¹⁷ to 10²¹ per cm³ that give the coefficient the carriers' own sign, and leave the Fermi level within 0.5 eV of the gap. At 300, 600 and 900 K it is still rising at one of those limits. At 300 K its coefficient is under 100 μV/K in size, so the carriers' own conduction of heat would leave a poor thermoelectric."]}, "run_times": {"this_property": ["r²SCAN+SOC single point with band energies, 4 runs (5 atoms, 144 k-points): from 24 s (bands at 12 k-points) to 44 s (bands at 54 k-points) on 4 vCPUs (AMD EPYC), summing to 2.0 min.", "r²SCAN+SOC single point with band energies (5 atoms, 144 k-points, bands at 185 k-points): 36 s on 16 vCPUs (AMD EPYC).", "Gaussian-process model of a hybrid's correction to the bands, 3 runs: 1 to 2 s each on 4 vCPUs (AMD EPYC), summing to 4 s.", "HSE06+SOC single point with band energies, 2 runs (5 atoms, 75 k-points, light settings): 24 min (bands at 20 k-points) and 29 min (bands at 25 k-points) on 32 vCPUs (AMD EPYC).", "BoltzTraP2, band interpolation and Boltzmann transport (5 atoms, 6 bands, 230 irreducible k-points): 9 s on 4 vCPUs (AMD EPYC).", "BoltzTraP2, band interpolation and search for valleys (5 atoms, 6 bands, 230 irreducible k-points): 4 s on 4 vCPUs (AMD EPYC).", "Together these used 29 vCPU-hours."]}}